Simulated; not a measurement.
{"formula": "HfTa6Sn6", "space_group": "P6/mmm", "property": "electric field gradients and quadrupole couplings", "method": {"name": "r²SCAN", "program": "dft", "known_error": "In our tests on 74 crystals, 83 quadrupole couplings of various elements lay typically 10% from the measured ones, and within 25% four times in five, though small ones can be far off."}, "notes": ["The gradients are for atoms at rest. Vzz is the tensor's principal value of largest size. A coupling is the size of eQVzz/h, for the isotope's tabulated quadrupole moment Q (Stone, IAEA, INDC(NDS)-0833, 2021). A site's number counts its element's sites in the structure's order.", "Spin–orbit coupling is left out, which can move the gradients at and beside Hf, Ta and Sn. In our tests it moved some heavy elements' by next to nothing, and Bi's in Bi₂Se₃ by over half.", "The remaining notes are on the crystal's structure and ground state.", "r²SCAN puts grey tin, the reference for Sn, about 0.1 eV per atom too far below white tin, the metal (against the real difference in Mehl et al., arXiv:2010.07168). So a metal's formation energy can be about 0.1 eV too high for each Sn atom, as our fit to measured intermetallics also finds, with a wide scatter. That changes its energy above the hull only where elemental Sn is a competing phase."], "caution": "Some of these results are doubtful; see the notes after them.", "structure": {"cell": {"a": 5.703, "c": 9.556}, "sites": [["Hf", "1a", 0, 0, 0], ["Ta", "6i", 0.5, 0, 0.2477], ["Sn", "2c", "1/3", "2/3", 0], ["Sn", "2d", "1/3", "2/3", 0.5], ["Sn", "2e", 0, 0, 0.3231]], "relaxed_in": "r²SCAN", "starting_structure": "a guess, made by putting other elements into another crystal's structure, and relaxing or resizing it with learned potentials"}, "values": {"sites": {"Hf": {"Vzz_1e21_V_per_m2": -9.46, "asymmetry": 0.0, "Vzz_axis": "along c (towards a neighbouring Sn)", "isotope": "177Hf", "quadrupole_coupling_size_MHz": 771, "highest_NQR_line_MHz": 165}, "Ta": {"Vzz_1e21_V_per_m2": -35.6, "asymmetry": 0.79, "isotope": "181Ta", "quadrupole_coupling_size_MHz": 2727, "highest_NQR_line_MHz": 545}, "Sn1": {"Vzz_1e21_V_per_m2": -20.2, "asymmetry": 0.0}, "Sn2": {"Vzz_1e21_V_per_m2": -22.3, "asymmetry": 0.0}, "Sn3": {"Vzz_1e21_V_per_m2": 17.0, "asymmetry": 0.0}}}, "ground_state": {"method": "r²SCAN", "program": "dft", "energy_above_hull_meV_per_atom": 1, "magnetic_order": "none"}, "notes_on_the_results": {"notes": ["At Ta, Sn1, Sn2 and Sn3, a coarser mesh of k-points may change the gradient by up to a quarter, or by 0.04 × 10²¹ V/m² where it is small.", "The remaining notes are on the crystal's structure and ground state.", "Spin–orbit coupling takes the ground state's density of states at the Fermi level from 0.39 to 0.29 per eV per atom."]}, "run_times": {"this_property": ["r²SCAN single point with electric field gradients (13 atoms, 847 k-points): 12 s on 16 vCPUs (AMD EPYC).", "r²SCAN single point with electric field gradients (13 atoms, 486 k-points): 30 s on 4 vCPUs (AMD EPYC).", "Together these used 5.2 vCPU-minutes."]}}